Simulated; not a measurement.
{"formula": "Fe3O2(BO3)", "space_group": "P2/m", "property": "surface energy and band edges", "of": {"face": "(1 1 1)", "terminations": ["2 O, with 3 O at 0.13 Å beneath it as cut", "Fe, with 5 O at 0.76 Å beneath it as cut"]}, "method": {"name": "r²SCAN+U (U = 2.5 eV on Fe) on a slab", "program": "dft"}, "notes": ["The cut breaks 18.7 Fe–O (2.01 to 2.23 Å) bonds per nm², for the two new faces together.", "The slab's two sides differ, so its energy and stress are their means, and any pair of numbers is in the order of the terminations.", "With a U, the d or f electrons at a face may have several states, and no other was sought.", "The slab is bare and stoichiometric. A learned potential (PET-OMat) chose its cut.", "The remaining notes are on the crystal's structure and ground state.", "In our tests on oxides, the gap in r²SCAN with a U missed measured ones by 0.5 eV on average, and was about as often too wide as too narrow.", "r²SCAN+U can choose the wrong magnetic order, or give one to a crystal that really has none."], "caution": "Some of these results are doubtful; see the notes after them.", "structure": {"cell": {"a": 5.499, "b": 3.083, "c": 10.66, "beta": 93.3}, "sites": [["Fe", "1a", 0, 0, 0], ["Fe", "1c", 0, 0, 0.5], ["Fe", "1d", 0.5, 0, 0], ["Fe", "1h", 0.5, 0.5, 0.5], ["Fe", "2n", 0.2214, 0.5, 0.772], ["B", "2m", 0.2829, 0, 0.2573], ["O", "2m", 0.0591, 0, 0.1923], ["O", "2m", 0.2944, 0, 0.3872], ["O", "2m", 0.505, 0, 0.8048], ["O", "2n", 0.1807, 0.5, 0.5883], ["O", "2n", 0.2368, 0.5, 0.9687]], "relaxed_in": "r²SCAN+U (U = 2.5 eV on Fe)", "starting_structure": "a calculated one from the Materials Project", "slab": {"atoms": 216, "thickness_A": 15.5, "surface_cell": {"a": 12.27, "b": 12.61, "gamma": 64.2}}}, "values": {"mean_surface_energy_J_per_m2": null, "ionisation_energy_eV": null, "electron_affinity_eV": null}, "ground_state": {"method": "r²SCAN+U", "program": "dft", "energy_above_hull_meV_per_atom": 0, "magnetic_order": "antiferromagnetic", "kind_of_order_is_decided_in_this_method": false}, "notes_on_the_results": {"notes": ["Those differ slightly, which adds to the error of any difference between the runs, and can by itself fail a check.", "As cut, the slab has an electric field inside, from a polar cut or from charge that passes between its sides, and it wasn't relaxed. Another termination of this face needn't have one. Such a field tilts a slab's levels, and makes its energy depend on its thickness. So its figures are unreliable, and none is given as a value.", "The remaining notes are on the crystal's structure and ground state.", "The lowest calculated mixture of competing phases rests on the fitted energy of Fe, with which that metal's compounds are usually off by 0.1 eV for each of its atoms, and seldom by over 0.3. Alloys and other metal-rich compounds of Fe are left out in r²SCAN+U, and one of them might lower the mixture.", "The magnetic order is undecided, since the lowest states are too close to rank with confidence.", "In its magnetic order, a distortion shifts atoms by up to 0.03 Å, which is averaged out in the structure that is given."], "on_the_method": {"known_error": "None applies, since it gives no value."}}, "run_times": {"this_property": ["The learned potential PET-OMat, first guess at the structure, which DFT may not use (36 atoms): 11 s on 4 vCPUs (AMD EPYC).", "The learned potential PET-OMat, screening and relaxations of candidate slabs, 4 runs: from 2.0 min (at most 96 atoms, 1 face) to 12 min (at most 200 atoms, 10 faces) on 16 vCPUs (Intel Xeon), summing to 21 min.", "r²SCAN+U single point, 2 runs (216 atoms, spin-polarised, cell with vacuum): 41 min (9 k-points) and 3.6 h (25 k-points) on 32 vCPUs.", "r²SCAN+U single point, 14 runs (spin-polarised): from 19 s (36 atoms, 9 k-points, cell with vacuum) to 50 min (108 atoms, 60 k-points, cell with vacuum) on 16 vCPUs, summing to 2.3 h.", "r²SCAN+U single point, with its SCF unconverged, 5 runs (spin-polarised, cell with vacuum): from 62 min to 3.7 h (both of those: 108 atoms, 18 k-points) on 32 vCPUs, summing to 13 h.", "r²SCAN+U single point, out of memory (216 atoms, 9 k-points, spin-polarised, cell with vacuum): 50 s on 32 vCPUs (Intel Xeon).", "r²SCAN+U relaxation in a fixed cell, 7 runs (spin-polarised): from 2.7 min (36 atoms, 108 k-points, 6 steps) to 25 min (108 atoms, 28 k-points, cell with vacuum, 7 steps) on 16 vCPUs, summing to 64 min.", "r²SCAN+U relaxation in a fixed cell (36 atoms, 660 k-points, spin-polarised, 7 steps): 21 min on 32 vCPUs (Intel Xeon).", "r²SCAN+U single point with band energies, 3 runs (spin-polarised): from 26 s (36 atoms, 60 k-points, bands at 1 k-point) to 4.9 min (72 atoms, 30 k-points, bands at 29 k-points, cell with vacuum) on 16 vCPUs, summing to 5.9 min.", "HSE06 single point, 2 runs (36 atoms, 24 k-points, spin-polarised): 69 s to 2.3 min each on 16 vCPUs.", "PBEsol+U single point, 2 runs (36 atoms, 8 k-points, spin-polarised): 15 s each on 4 vCPUs (AMD EPYC).", "PBEsol+U search for the lowest filling of the orbitals (36 atoms, 8 k-points, spin-polarised, light settings): 4.6 min on 4 vCPUs (AMD EPYC).", "HSE06 single point, with its SCF unconverged, 2 runs (36 atoms, 9 k-points, spin-polarised, cell with vacuum): 4.2 to 6.8 min each on 16 vCPUs (Intel Xeon).", "HSE06 single point, with its SCF unconverged, 2 runs (72 atoms, 8 k-points, spin-polarised, cell with vacuum): 24 to 43 min each on 32 vCPUs (Intel Xeon).", "r²SCAN+U single point, 2 runs (108 atoms, spin-polarised, cell with vacuum): 50 min (18 k-points) and 2.6 h (60 k-points) on 32 vCPUs.", "Together these used 777 vCPU-hours.", "These runs were for 5 cuts of its faces together."]}}